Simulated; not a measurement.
{"material": "amorphous SiO₂/largely crystalline HfO₂ with an oxide layer of 75% Sc and 25% Mg", "family": "dipole layers between amorphous silica and largely crystalline hafnia", "design": {"dopant": "Mg", "codopant": "Sc", "share": 75}, "added_cations_1e14_per_cm2": {"Mg": 1.81, "Sc": 5.44}, "method": "Learned potentials made this structure. NEP89 quenched the two films, and PET-MAD relaxed them, and then, with every mass set to 25 u, melted the middle of the stack at 5000 K, held it at 3200 K for 4.5 ps, cooled it to 1400 K in 9 ps and then to 100 K, and relaxed it. r²SCAN at 500 eV (PAW, Γ point, dipole correction) then relaxed it for up to 12 steps, towards 0.12 eV/Å. Atoms tagged 0 stayed where the potentials put them, and those tagged 2 moved as one body. The undoped stacks' and crystalline oxides' values were calculated beforehand in the DFT code, with the same PAW files. A threshold shift is the vacuum step of a blank, which is the same stack with a layer of HfO₂, less this stack's.", "check_against_measurements": "This method missed its check: for six elements, differences between mean shifts were 0.32 V off, where 0.25 was allowed and predicting no change gives 0.44. That supports a large change's direction, and not its size. The other quantities are unchecked. Measured with Sc alone, in other stacks: −0.05 V for a whole film of its oxide, with fixed charge taken out (Adachi et al., ECS Transactions 11(4), 157, 2007).", "limits": "There is no silicon channel, gate metal or fixed charge, and the layer was put at the interface by hand. The potentials have no explicit long-range electrostatics. PET-MAD's energies favour large dipoles more than r²SCAN's do, so it probably exaggerates differences between layers. The slab's free faces can set its gap. The melt's height is fixed by an assumed volume for each oxide, which the added thickness mostly repeats.", "note": "This is one small glass. Its step scatters from glass to glass by 0.6 to 1.2 V, depending on the layer, so only the mean of many is a prediction. A state's shares are as the DFT code divides it among the atoms, and another division would give other shares.", "zero_of_the_shifts": "The blank only adds HfO₂ to HfO₂, which should shift nothing, yet its vacuum step lies 0.26 ± 0.05 V from that of the stack with no layer, for an unknown cause. So the zero of these shifts is unsure by about that much, and those from the blank were mostly more negative than the measured ones. This layer's mean shift is negative from the blank and positive from the stack with no layer, so the calculation doesn't show which way it moves a threshold.", "threshold_shift_of_all_cells_V": {"mean": -0.183, "standard_error": 0.07, "cells": 128, "mean_from_the_stack_with_no_layer": 0.082}, "r2SCAN": {"vacuum_step_hafnia_less_silica_eV": -1.561, "slab_gap_eV": 3.729, "highest_filled_state_shares": {"O": 0.94, "Si": 0.04, "Hf": 0.0, "Mg": 0.02, "Sc": 0.01}, "lowest_empty_state_shares": {"O": 0.4, "Si": 0.0, "Hf": 0.6, "Mg": 0.0, "Sc": 0.0}, "threshold_shift_V": 0.144, "largest_force_left_eV_per_angstrom": 0.072, "dopants": {"Mg": {"effective_coordination_number": 4.42, "oxygen_bond_angstrom": 2.052, "share_of_its_oxygens_on_Si": 0.9, "share_of_its_oxygens_on_Hf": 0.1}, "Sc": {"effective_coordination_number": 4.74, "oxygen_bond_angstrom": 2.05, "share_of_its_oxygens_on_Si": 0.55, "share_of_its_oxygens_on_Hf": 0.5}}, "Si_O_Si_bridges": 41, "oxygens_on_one_Si": 14, "O_O_bonds": 0}, "structure_from_the_learned_potentials": {"cell_angstrom": [10.5, 10.5, 29.0], "elements": "O O O O O O Si O O O O O Si Si O O Si O O Si O O Si Si O O O Si O Si Si O O O O O Si O O O Si O O Si Si Si O Si Si Si Si Si O O Si Si O O O O O Si O O Si O O O O O O O Hf O Hf Hf O Hf Hf Hf O Hf O O O O O O O Hf Hf O Hf Hf O O O O Hf O O O Hf O O O O Hf O O O O O Hf O O O Hf Hf Hf O Hf O O O Hf Hf O O O O O O O O O O Hf Hf O O O Hf O O O Mg O Sc O Sc O Sc O Sc O O Sc O O Sc O Mg", "tags": "1101110100001111010000111111010101100110101000101111100111111001100000012111212122221221212121112122112121121112211121111222212211221222212111221111111111111111111", "positions_angstrom": [[10.274, 6.81, 13.576], [1.956, 9.757, 13.34], [5.738, 10.232, 6.501], [3.907, 0.977, 13.605], [3.018, 3.756, 11.96], [5.843, 0.96, 10.436], [6.43, 6.566, 7.73], [2.122, 4.727, 9.79], [1.25, 0.537, 7.615], [0.655, 1.933, 5.494], [3.642, 8.702, 6.94], [6.142, 5.999, 9.251], [1.749, 9.382, 15.014], [5.124, 6.77, 10.242], [10.043, 1.272, 9.23], [4.363, 8.945, 12.962], [0.728, 7.141, 8.131], [1.752, 2.122, 10.023], [9.621, 7.134, 5.584], [8.644, 1.46, 8.469], [10.139, 5.967, 7.888], [3.02, 0.403, 5.822], [2.763, 3.348, 10.399], [8.471, 10.092, 12.138], [10.445, 4.573, 18.044], [8.259, 0.966, 11.319], [10.439, 5.32, 11.291], [3.433, 5.308, 12.324], [0.461, 9.756, 5.389], [5.923, 8.514, 12.605], [0.999, 1.764, 8.651], [4.651, 5.665, 11.313], [2.16, 6.698, 7.478], [0.987, 7.187, 9.724], [6.879, 3.118, 11.863], [4.944, 6.432, 7.015], [1.363, 0.512, 5.998], [7.686, 2.475, 9.339], [6.157, 7.452, 13.821], [7.773, 0.113, 8.243], [4.327, 0.999, 9.892], [8.379, 9.39, 6.072], [6.959, 9.719, 12.699], [7.14, 9.61, 7.129], [4.124, 10.233, 6.879], [3.674, 7.267, 7.65], [1.892, 0.224, 15.961], [10.28, 2.947, 6.479], [1.3, 5.89, 10.62], [1.227, 3.904, 15.09], [10.126, 5.358, 12.884], [7.114, 1.926, 10.755], [8.572, 4.87, 13.08], [0.056, 8.493, 7.535], [9.87, 8.713, 6.082], [3.431, 10.292, 12.677], [9.222, 8.852, 11.508], [0.706, 4.392, 13.611], [4.1, 2.64, 9.81], [2.242, 6.338, 11.872], [9.463, 0.008, 13.369], [9.252, 5.818, 6.532], [8.962, 2.128, 7.017], [5.865, 7.928, 11.094], [7.486, 3.653, 13.27], [9.746, 4.379, 5.888], [3.961, 7.389, 9.246], [6.796, 8.162, 7.793], [7.65, 5.815, 6.937], [4.055, 0.388, 8.373], [0.745, 3.134, 7.794], [3.472, 0.174, 11.067], [5.214, 6.681, 22.081], [1.665, 6.927, 19.915], [5.338, 0.409, 18.11], [8.738, 5.704, 18.129], [5.213, 2.797, 23.554], [7.003, 8.354, 19.472], [3.464, 4.093, 23.184], [1.519, 0.578, 18.099], [1.714, 2.798, 23.557], [6.965, 9.344, 23.182], [10.464, 0.314, 21.796], [6.964, 2.843, 21.6], [8.632, 4.271, 19.696], [5.216, 8.049, 23.552], [5.214, 10.489, 23.606], [1.724, 1.694, 19.914], [3.462, 2.842, 21.599], [1.777, 5.584, 18.11], [3.464, 9.343, 23.182], [8.681, 1.726, 19.943], [6.962, 4.093, 23.184], [10.453, 3.171, 19.523], [5.221, 6.932, 19.949], [3.577, 4.412, 17.632], [3.464, 0.315, 21.792], [5.258, 2.584, 15.914], [8.712, 6.679, 22.082], [10.467, 8.094, 21.596], [4.709, 10.315, 16.399], [1.846, 4.2, 19.594], [10.464, 9.341, 23.183], [10.435, 1.804, 18.072], [3.465, 5.566, 21.795], [0.147, 7.075, 17.777], [5.173, 1.711, 19.938], [1.714, 6.679, 22.08], [2.599, 8.095, 15.386], [5.261, 6.089, 16.066], [10.379, 9.795, 17.913], [8.714, 8.048, 23.553], [8.714, 10.49, 23.611], [6.962, 3.148, 19.522], [5.246, 4.25, 19.547], [3.397, 1.538, 17.926], [10.465, 2.841, 21.602], [8.719, 0.451, 18.285], [10.489, 8.343, 19.403], [3.52, 2.994, 19.397], [8.78, 6.197, 16.038], [5.215, 1.43, 22.081], [3.465, 8.092, 21.597], [1.714, 5.239, 23.607], [5.214, 5.239, 23.609], [5.217, 5.779, 18.162], [1.714, 1.429, 22.084], [8.715, 2.798, 23.557], [6.885, 1.805, 18.033], [6.961, 6.928, 18.054], [8.71, 5.239, 23.61], [6.962, 5.565, 21.794], [1.931, 9.468, 19.277], [6.968, 8.094, 21.596], [1.714, 8.048, 23.551], [6.966, 0.317, 21.794], [1.715, 10.489, 23.609], [3.444, 8.169, 19.561], [10.463, 4.093, 23.186], [5.023, 9.418, 19.433], [7.053, 9.753, 18.006], [8.76, 9.438, 19.785], [8.716, 1.431, 22.085], [10.462, 5.566, 21.796], [0.196, 8.929, 15.062], [6.427, 4.366, 14.323], [4.232, 7.37, 14.699], [8.834, 6.949, 19.819], [3.725, 1.303, 15.532], [8.438, 1.015, 16.32], [7.186, 2.692, 16.159], [0.176, 2.806, 15.545], [4.362, 4.309, 15.424], [1.373, 5.319, 15.983], [7.035, 6.156, 15.056], [7.135, 4.363, 17.552], [8.1, 2.5, 14.216], [9.636, 1.282, 14.845], [3.791, 5.57, 13.854], [3.468, 6.926, 18.01], [0.113, 6.986, 15.636], [2.706, 3.218, 15.109], [10.474, 8.727, 12.981]]}, "structure_after_r2SCAN": {"cell_angstrom": [10.5, 10.5, 29.0], "elements": "O O O O O O Si O O O O O Si Si O O Si O O Si O O Si Si O O O Si O Si Si O O O O O Si O O O Si O O Si Si Si O Si Si Si Si Si O O Si Si O O O O O Si O O Si O O O O O O O Hf O Hf Hf O Hf Hf Hf O Hf O O O O O O O Hf Hf O Hf Hf O O O O Hf O O O Hf O O O O Hf O O O O O Hf O O O Hf Hf Hf O Hf O O O Hf Hf O O O O O O O O O O Hf Hf O O O Hf O O O Mg O Sc O Sc O Sc O Sc O O Sc O O Sc O Mg", "tags": "1101110100001111010000111111010101100110101000101111100111111001100000012111212122221221212121112122112121121112211121111222212211221222212111221111111111111111111", "positions_angstrom": [[10.278, 6.646, 13.419], [1.945, 9.565, 13.19], [5.738, 10.232, 6.501], [3.854, 0.85, 13.462], [3.049, 3.726, 11.92], [5.826, 0.848, 10.418], [6.43, 6.566, 7.73], [2.218, 4.712, 9.721], [1.25, 0.537, 7.615], [0.655, 1.933, 5.494], [3.642, 8.702, 6.94], [6.142, 5.999, 9.251], [1.712, 9.203, 14.846], [5.138, 6.783, 10.23], [10.043, 1.281, 9.232], [4.373, 8.836, 12.9], [0.728, 7.141, 8.131], [1.763, 2.117, 10.014], [9.621, 7.134, 5.584], [8.644, 1.46, 8.469], [10.139, 5.967, 7.888], [3.02, 0.403, 5.822], [2.804, 3.321, 10.364], [8.448, 9.99, 12.042], [10.5, 4.349, 17.872], [8.244, 0.856, 11.211], [10.478, 5.172, 11.145], [3.439, 5.28, 12.278], [0.461, 9.756, 5.389], [5.957, 8.464, 12.586], [0.999, 1.764, 8.651], [4.658, 5.683, 11.3], [2.16, 6.698, 7.478], [0.995, 7.166, 9.723], [6.802, 2.985, 11.826], [4.944, 6.432, 7.015], [1.363, 0.512, 5.998], [7.659, 2.455, 9.324], [6.194, 7.376, 13.777], [7.773, 0.113, 8.243], [4.317, 0.938, 9.883], [8.379, 9.39, 6.072], [6.964, 9.696, 12.725], [7.14, 9.61, 7.129], [4.124, 10.233, 6.879], [3.674, 7.267, 7.65], [1.9, 0.038, 15.784], [10.28, 2.947, 6.479], [1.334, 5.827, 10.55], [1.268, 3.729, 14.924], [10.133, 5.194, 12.731], [7.084, 1.828, 10.705], [8.579, 4.723, 12.89], [0.056, 8.493, 7.535], [9.87, 8.713, 6.082], [3.406, 10.139, 12.561], [9.089, 8.688, 11.416], [0.688, 4.208, 13.467], [4.131, 2.582, 9.812], [2.22, 6.278, 11.84], [9.552, -0.093, 13.17], [9.252, 5.818, 6.532], [8.962, 2.128, 7.017], [5.92, 7.927, 11.058], [7.501, 3.538, 13.172], [9.746, 4.379, 5.888], [3.961, 7.389, 9.246], [6.796, 8.162, 7.793], [7.65, 5.815, 6.937], [4.055, 0.388, 8.373], [0.745, 3.134, 7.794], [3.433, 0.045, 10.968], [5.267, 6.448, 21.878], [1.716, 6.691, 19.723], [5.388, 0.172, 17.891], [8.798, 5.474, 17.95], [5.266, 2.564, 23.352], [7.054, 8.132, 19.264], [3.516, 3.86, 22.982], [1.56, 0.348, 17.914], [1.767, 2.565, 23.354], [7.018, 9.111, 22.979], [10.517, 0.082, 21.593], [7.016, 2.611, 21.397], [8.68, 4.036, 19.506], [5.269, 7.816, 23.35], [5.266, 10.257, 23.404], [1.774, 1.454, 19.718], [3.514, 2.61, 21.397], [1.83, 5.361, 17.937], [3.517, 9.111, 22.979], [8.721, 1.491, 19.746], [7.014, 3.86, 22.982], [10.505, 2.94, 19.328], [5.278, 6.707, 19.756], [3.635, 4.183, 17.464], [3.517, 0.083, 21.59], [5.283, 2.395, 15.741], [8.764, 6.447, 21.88], [10.52, 7.861, 21.393], [4.725, 10.079, 16.189], [1.901, 3.961, 19.408], [10.517, 9.108, 22.981], [10.485, 1.578, 17.883], [3.518, 5.333, 21.592], [0.194, 6.855, 17.599], [5.22, 1.464, 19.73], [1.766, 6.447, 21.877], [2.51, 7.887, 15.256], [5.285, 5.921, 15.952], [10.427, 9.568, 17.725], [8.767, 7.816, 23.35], [8.766, 10.257, 23.409], [7.011, 2.911, 19.328], [5.295, 4.011, 19.389], [3.437, 1.316, 17.719], [10.517, 2.608, 21.4], [8.766, 0.227, 18.077], [10.54, 8.119, 19.208], [3.574, 2.762, 19.198], [8.852, 5.968, 15.876], [5.268, 1.197, 21.879], [3.518, 7.86, 21.395], [1.766, 5.006, 23.405], [5.266, 5.007, 23.406], [5.273, 5.545, 18.011], [1.766, 1.197, 21.881], [8.768, 2.566, 23.354], [6.926, 1.579, 17.832], [7.019, 6.714, 17.847], [8.763, 5.006, 23.408], [7.015, 5.333, 21.592], [1.983, 9.23, 19.071], [7.02, 7.861, 21.394], [1.766, 7.815, 23.348], [7.019, 0.085, 21.591], [1.767, 10.256, 23.407], [3.49, 7.944, 19.364], [10.516, 3.861, 22.983], [5.069, 9.178, 19.204], [7.103, 9.528, 17.796], [8.802, 9.209, 19.584], [8.768, 1.198, 21.882], [10.514, 5.333, 21.594], [0.155, 8.77, 14.888], [6.473, 4.248, 14.246], [4.252, 7.272, 14.677], [8.881, 6.722, 19.628], [3.738, 1.131, 15.384], [8.487, 0.818, 16.128], [7.209, 2.501, 15.984], [0.249, 2.62, 15.417], [4.398, 4.146, 15.271], [1.426, 5.13, 15.82], [7.064, 6.051, 14.992], [7.158, 4.15, 17.395], [8.154, 2.38, 14.084], [9.69, 1.143, 14.676], [3.797, 5.501, 13.808], [3.517, 6.696, 17.827], [0.183, 6.815, 15.462], [2.751, 3.061, 14.919], [10.436, 8.562, 12.804]]}, "run_times": ["melt and quench of 2 cells with the learned potential PET-MAD, 64 runs (163 atoms): 2,967 to 6,470 s each on 4 vCPUs (AMD EPYC, Intel Xeon).", "r²SCAN relaxation, 128 runs (163 atoms): 99 to 826 s each on 16 vCPUs (AMD EPYC, Intel Xeon).", "HSE06 single point, 4 runs (163 atoms): 669 to 952 s each on 16 vCPUs (Intel Xeon)."]}